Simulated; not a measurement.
{"formula": "Y5RhIn2", "space_group": "Pbam", "property": "Bader charges", "method": {"name": "r²SCAN, with Bader's analysis of the density", "program": "our DFT code", "known_error": "In our tests on over 100 crystals, our DFT code's and VASP's mean charges of an element differed by 0.01 e in the median, and by about 0.3 e at most, in perchlorates, where our DFT code's match a calculation with all the electrons."}, "notes": ["Sites are numbered by element in the order of the structure's list, and are given only where an element's atoms differ by 0.05 e or more.", "A Bader charge is not an oxidation state: in a salt it's usually smaller, and in an alloy it also counts how the atoms share the space.", "Our own script averages the atoms' charges, and gives any maximum of the density on a bond between two like atoms of a non-metal or metalloid to those atoms.", "Electrons between the atoms, as in an electride, count as an atom's unless the density has a maximum there."], "values": {"mean_charges_e": {"Y": 1.43, "Rh": -2.76, "In": -2.2}, "charges_of_unlike_sites_e": {"Y1": 1.34, "Y2": 1.48, "Y3": 1.43}, "mean_basin_volumes_Å3": {"Y": 19.1, "Rh": 39.1, "In": 41.8}}, "structure": {"cell": {"a": 7.413, "b": 12.349, "c": 4.762}, "sites": [["Y", "2a", 0, 0, 0], ["Y", "4g", 0.1298, 0.2937, 0], ["Y", "4h", 0.183, 0.5779, 0.5], ["Rh", "2c", 0, 0.5, 0], ["In", "4h", 0.0889, 0.8349, 0.5]], "relaxed_in": "r²SCAN", "starting_structure": "a calculated one from the Alexandria database"}, "ground_state": {"method": "r²SCAN", "program": "our DFT code", "energy_above_hull_meV_per_atom": 36, "magnetic_order": "none"}, "run_times": {"this_property": ["Our DFT code, r²SCAN single point with Bader charges (16 atoms, 210 k-points): 37 s on 16 vCPUs (Intel Xeon)."]}}